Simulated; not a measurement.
{"material": "amorphous SiO₂/largely crystalline HfO₂ with an oxide layer of 75% Ba and 25% Cs", "family": "dipole layers between amorphous silica and largely crystalline hafnia", "design": {"dopant": "Ba", "codopant": "Cs", "share": 25}, "added_cations_1e14_per_cm2": {"Ba": 5.44, "Cs": 1.81}, "method": "Learned potentials made this structure. NEP89 quenched the two films, and PET-MAD relaxed them, and then, with every mass set to 25 u, melted the middle of the stack at 5000 K, held it at 3200 K for 4.5 ps, cooled it to 1400 K in 9 ps and then to 100 K, and relaxed it. r²SCAN at 500 eV (PAW, Γ point, dipole correction) then relaxed it for up to 12 steps, towards 0.12 eV/Å. Atoms tagged 0 stayed where the potentials put them, and those tagged 2 moved as one body. The undoped stacks' and crystalline oxides' values were calculated beforehand in the DFT code, with the same PAW files. A threshold shift is the vacuum step of a blank, which is the same stack with a layer of HfO₂, less this stack's.", "check_against_measurements": "This method missed its check: for six elements, differences between mean shifts were 0.32 V off, where 0.25 was allowed and predicting no change gives 0.44. That supports a large change's direction, and not its size. The other quantities are unchecked. No measured shift was compared for Ba. No measured shift was compared for Cs.", "limits": "There is no silicon channel, gate metal or fixed charge, and the layer was put at the interface by hand. The potentials have no explicit long-range electrostatics. PET-MAD's energies favour large dipoles more than r²SCAN's do, so it probably exaggerates differences between layers. The slab's free faces can set its gap. The melt's height is fixed by an assumed volume for each oxide, which the added thickness mostly repeats.", "note": "This is one small glass. Its step scatters from glass to glass by 0.6 to 1.2 V, depending on the layer, so only the mean of many is a prediction. A state's shares are as the DFT code divides it among the atoms, and another division would give other shares.", "zero_of_the_shifts": "The blank only adds HfO₂ to HfO₂, which should shift nothing, yet its vacuum step lies 0.26 ± 0.05 V from that of the stack with no layer, for an unknown cause. So the zero of these shifts is unsure by about that much, and those from the blank were mostly more negative than the measured ones.", "threshold_shift_of_all_cells_V": {"mean": -1.542, "standard_error": 0.089, "cells": 127, "mean_from_the_stack_with_no_layer": -1.273}, "r2SCAN": {"vacuum_step_hafnia_less_silica_eV": -0.177, "slab_gap_eV": 3.589, "highest_filled_state_shares": {"O": 0.94, "Si": 0.03, "Hf": 0.0, "Ba": 0.02, "Cs": 0.0}, "lowest_empty_state_shares": {"O": 0.41, "Si": 0.06, "Hf": 0.49, "Ba": 0.03, "Cs": 0.01}, "threshold_shift_V": -1.192, "largest_force_left_eV_per_angstrom": 0.081, "dopants": {"Ba": {"effective_coordination_number": 5.22, "oxygen_bond_angstrom": 2.683, "share_of_its_oxygens_on_Si": 0.54, "share_of_its_oxygens_on_Hf": 0.62}, "Cs": {"effective_coordination_number": 6.31, "oxygen_bond_angstrom": 3.105, "share_of_its_oxygens_on_Si": 0.31, "share_of_its_oxygens_on_Hf": 0.77}}, "Si_O_Si_bridges": 42, "oxygens_on_one_Si": 12, "O_O_bonds": 0}, "structure_from_the_learned_potentials": {"cell_angstrom": [10.5, 10.5, 30.0], "elements": "O O Si O O O O Si Si O O Si O O O Si O O Si Si Si O O Si O O O Si O O Si Si O O O O O Si Si O O O Si Si O O Si O O Si O O O O O O O O O Si O Si Si O O O O Si Si O O Si Hf O O O Hf Hf O O O Hf O Hf O Hf Hf O O Hf Hf O O O O Hf O O O O Hf Hf O Hf Hf O O O O O O O O O Hf Hf Hf Hf O O O O O Hf O O Hf O O O O Hf O O O Hf Hf O O O Hf O O O Ba Ba O O O O Ba O Ba O Ba Ba Cs Cs O", "tags": "100010111010110001101101111100110011101101010001000101011110010100001000112212121111212222222122211212122112112211121222122111111112122211221221111111111111111", "positions_angstrom": [[10.14, 3.273, 9.896], [0.514, 7.755, 8.064], [7.578, 5.099, 6.103], [5.448, 2.96, 7.457], [9.236, 1.215, 11.281], [6.96, 9.418, 5.886], [0.506, 2.179, 13.215], [10.172, 4.648, 10.766], [3.252, 0.146, 9.595], [1.35, 4.02, 5.518], [4.676, 5.348, 13.703], [0.034, 3.964, 6.503], [2.506, 0.389, 10.945], [3.39, 7.642, 14.113], [3.249, 5.728, 5.749], [6.077, 6.374, 8.356], [7.47, 6.648, 5.529], [1.178, 7.599, 11.677], [9.117, 1.998, 9.876], [3.808, 7.034, 6.513], [6.196, 2.633, 10.571], [7.645, 2.744, 9.805], [5.039, 7.69, 5.684], [9.657, 1.422, 12.941], [2.562, 4.926, 17.456], [6.91, 9.002, 10.413], [6.026, 1.021, 10.69], [7.125, 3.316, 13.542], [6.71, 7.757, 7.79], [0.316, 5.029, 7.694], [6.075, 10.25, 9.674], [4.209, 6.752, 13.056], [4.504, 6.445, 7.887], [2.979, 3.756, 7.59], [9.045, 4.704, 11.898], [4.593, 9.675, 9.632], [9.901, 5.99, 9.821], [4.164, 3.02, 8.414], [8.425, 5.884, 12.874], [1.118, 4.93, 11.452], [4.05, 3.232, 5.266], [2.006, 6.224, 9.437], [5.555, 2.891, 5.85], [1.888, 3.757, 16.519], [9.461, 0.794, 8.697], [3.743, 1.508, 8.822], [9.966, 0.881, 7.167], [5.341, 7.678, 12.262], [0.534, 10.145, 6.855], [2.902, 4.169, 5.998], [2.411, 9.718, 8.594], [6.122, 6.44, 9.961], [6.595, 4.036, 5.338], [8.328, 2.256, 13.59], [0.008, 2.388, 6.89], [9.7, 10.369, 13.386], [6.063, 3.038, 14.757], [7.46, 4.897, 13.745], [3.363, 6.166, 11.759], [0.559, 6.25, 8.705], [9.084, 4.483, 5.937], [6.442, 7.549, 11.104], [1.488, 8.949, 7.508], [4.968, 3.458, 9.838], [8.576, 0.774, 6.357], [6.12, 1.372, 5.675], [6.996, 5.216, 7.638], [7.029, 0.372, 6.612], [1.941, 6.35, 11.068], [2.605, 8.134, 6.622], [6.599, 0.377, 8.236], [6.583, 7.89, 6.165], [3.955, 0.053, 20.597], [8.23, 5.411, 21.075], [6.566, 5.534, 24.726], [1.647, 0.286, 22.92], [6.306, 2.887, 20.019], [2.758, 9.032, 23.202], [8.446, 0.006, 18.856], [9.424, 3.784, 22.722], [4.416, 6.616, 18.868], [3.378, 4.859, 19.361], [10.492, 8.842, 20.439], [4.258, 3.296, 13.909], [4.124, 2.036, 24.69], [1.526, 7.463, 20.646], [0.172, 0.282, 24.307], [4.177, 0.286, 22.726], [9.372, 2.035, 24.682], [2.761, 2.035, 23.211], [8.008, 5.533, 23.198], [9.371, 5.538, 24.678], [6.567, 9.028, 24.727], [2.855, 1.72, 21.114], [1.315, 2.034, 24.734], [5.422, 0.28, 24.311], [4.174, 3.782, 22.727], [1.815, 7.008, 18.797], [0.817, 7.184, 16.303], [6.893, 3.781, 22.919], [8.859, 7.237, 20.375], [5.421, 7.28, 24.304], [3.002, 5.956, 21.066], [5.422, 3.782, 24.312], [8.01, 2.032, 23.204], [0.119, 6.005, 20.697], [5.432, 4.765, 20.328], [1.644, 3.784, 22.921], [6.182, 3.16, 12.156], [5.168, 8.903, 20.537], [9.422, 7.282, 22.715], [6.894, 0.282, 22.917], [1.52, 3.964, 19.839], [6.939, 7.395, 19.594], [2.045, 2.036, 19.297], [0.169, 3.783, 24.31], [0.377, 6.018, 17.758], [2.758, 5.535, 23.204], [1.314, 5.536, 24.728], [9.426, 0.287, 22.719], [8.063, 2.245, 20.958], [4.172, 7.281, 22.72], [6.567, 2.03, 24.73], [6.666, 9.52, 19.259], [6.833, 2.9, 18.203], [0.091, 1.712, 19.882], [9.494, 0.112, 20.541], [5.721, 0.883, 19.914], [2.678, 9.032, 21.146], [9.341, 7.09, 18.44], [1.766, 2.31, 17.234], [0.169, 7.283, 24.302], [8.051, 9.134, 21.085], [1.641, 7.284, 22.91], [4.124, 9.031, 24.677], [8.008, 9.032, 23.196], [5.252, 6.842, 20.622], [5.804, 9.51, 17.54], [6.892, 7.282, 22.909], [1.316, 9.03, 24.727], [9.96, 4.079, 20.551], [9.373, 9.034, 24.672], [4.122, 5.536, 24.682], [3.982, 2.985, 18.996], [1.176, 5.896, 14.14], [3.34, 7.986, 16.944], [7.778, 7.01, 11.852], [2.827, 3.753, 15.194], [3.915, 1.446, 14.116], [9.364, 6.712, 13.812], [4.834, 1.408, 17.003], [9.511, 4.335, 18.698], [9.688, 8.977, 11.187], [0.396, 4.37, 16.287], [9.214, 2.294, 17.357], [2.153, 10.404, 13.254], [8.919, 8.834, 15.798], [6.826, 5.661, 17.09], [3.013, 0.268, 18.84]]}, "structure_after_r2SCAN": {"cell_angstrom": [10.5, 10.5, 30.0], "elements": "O O Si O O O O Si Si O O Si O O O Si O O Si Si Si O O Si O O O Si O O Si Si O O O O O Si Si O O O Si Si O O Si O O Si O O O O O O O O O Si O Si Si O O O O Si Si O O Si Hf O O O Hf Hf O O O Hf O Hf O Hf Hf O O Hf Hf O O O O Hf O O O O Hf Hf O Hf Hf O O O O O O O O O Hf Hf Hf Hf O O O O O Hf O O Hf O O O O Hf O O O Hf Hf O O O Hf O O O Ba Ba O O O O Ba O Ba O Ba Ba Cs Cs O", "tags": "100010111010110001101101111100110011101101010001000101011110010100001000112212121111212222222122211212122112112211121222122111111112122211221221111111111111111", "positions_angstrom": [[10.258, 3.205, 9.903], [0.514, 7.755, 8.064], [7.578, 5.099, 6.103], [5.448, 2.96, 7.457], [9.269, 1.196, 11.294], [6.96, 9.418, 5.886], [0.649, 2.202, 13.072], [10.376, 4.574, 10.773], [3.264, 0.14, 9.596], [1.35, 4.02, 5.518], [4.728, 5.264, 13.46], [0.034, 3.964, 6.503], [2.523, 0.39, 10.946], [3.51, 7.588, 13.988], [3.249, 5.728, 5.749], [6.077, 6.374, 8.356], [7.47, 6.648, 5.529], [1.275, 7.548, 11.59], [9.181, 1.975, 9.888], [3.808, 7.034, 6.513], [6.279, 2.632, 10.533], [7.728, 2.751, 9.772], [5.039, 7.69, 5.684], [9.781, 1.451, 12.92], [2.804, 4.801, 17.256], [6.973, 8.992, 10.382], [6.097, 1.023, 10.68], [7.277, 3.359, 13.502], [6.71, 7.757, 7.79], [0.316, 5.029, 7.694], [6.11, 10.241, 9.679], [4.342, 6.733, 12.919], [4.504, 6.445, 7.887], [2.979, 3.756, 7.59], [9.318, 4.649, 11.97], [4.618, 9.687, 9.644], [9.985, 5.919, 9.865], [4.164, 3.02, 8.414], [8.606, 5.891, 12.794], [1.375, 4.878, 11.327], [4.05, 3.232, 5.266], [2.062, 6.24, 9.312], [5.555, 2.891, 5.85], [2.105, 3.648, 16.324], [9.461, 0.794, 8.697], [3.743, 1.508, 8.822], [9.966, 0.881, 7.167], [5.569, 7.669, 12.306], [0.534, 10.145, 6.855], [2.902, 4.169, 5.998], [2.411, 9.718, 8.594], [6.129, 6.429, 9.95], [6.595, 4.036, 5.338], [8.486, 2.31, 13.59], [0.008, 2.388, 6.89], [9.836, 10.427, 13.448], [6.197, 3.079, 14.689], [7.613, 4.946, 13.678], [3.58, 6.324, 11.51], [0.559, 6.25, 8.705], [9.084, 4.483, 5.937], [6.564, 7.522, 11.065], [1.488, 8.949, 7.508], [5.015, 3.434, 9.83], [8.576, 0.774, 6.357], [6.12, 1.372, 5.675], [6.996, 5.216, 7.638], [7.029, 0.372, 6.612], [2.101, 6.361, 10.94], [2.605, 8.134, 6.622], [6.599, 0.377, 8.236], [6.583, 7.89, 6.165], [4.301, -0.077, 20.372], [8.592, 5.269, 20.857], [6.952, 5.399, 24.5], [2.033, 0.151, 22.694], [6.671, 2.757, 19.818], [3.144, 8.898, 22.976], [8.788, -0.12, 18.637], [9.81, 3.649, 22.496], [4.752, 6.482, 18.622], [3.722, 4.731, 19.13], [10.836, 8.72, 20.224], [4.431, 3.21, 13.733], [4.51, 1.901, 24.465], [1.863, 7.344, 20.442], [0.558, 0.147, 24.082], [4.563, 0.151, 22.5], [9.758, 1.9, 24.456], [3.147, 1.9, 22.985], [8.394, 5.398, 22.973], [9.757, 5.403, 24.452], [6.953, 8.894, 24.501], [3.221, 1.593, 20.878], [1.701, 1.899, 24.508], [5.808, 0.145, 24.085], [4.56, 3.648, 22.501], [2.152, 6.929, 18.586], [1.066, 7.099, 16.141], [7.279, 3.646, 22.694], [9.197, 7.108, 20.181], [5.807, 7.145, 24.079], [3.37, 5.839, 20.833], [5.808, 3.646, 24.086], [8.396, 1.897, 22.978], [0.474, 5.876, 20.439], [5.768, 4.622, 20.075], [2.03, 3.648, 22.695], [6.339, 3.168, 12.108], [5.501, 8.767, 20.308], [9.808, 7.147, 22.489], [7.28, 0.147, 22.691], [1.883, 3.824, 19.645], [7.277, 7.264, 19.398], [2.395, 1.905, 19.069], [0.555, 3.648, 24.084], [0.692, 5.911, 17.601], [3.144, 5.4, 22.979], [1.7, 5.401, 24.502], [9.812, 0.152, 22.494], [8.435, 2.104, 20.734], [4.558, 7.146, 22.495], [6.953, 1.895, 24.505], [7.018, 9.383, 19.064], [7.186, 2.766, 18.008], [0.446, 1.562, 19.642], [9.84, -0.013, 20.319], [6.064, 0.761, 19.685], [3.035, 8.905, 20.918], [9.652, 6.981, 18.253], [1.986, 2.19, 17.013], [0.555, 7.148, 24.076], [8.396, 9.017, 20.863], [2.027, 7.149, 22.684], [4.51, 8.896, 24.451], [8.394, 8.897, 22.971], [5.576, 6.708, 20.399], [6.174, 9.372, 17.335], [7.278, 7.148, 22.683], [1.702, 8.895, 24.501], [10.326, 3.938, 20.341], [9.759, 8.899, 24.446], [4.508, 5.401, 24.456], [4.298, 2.86, 18.704], [1.344, 5.846, 14.021], [3.653, 7.964, 16.815], [7.934, 6.905, 11.677], [2.978, 3.656, 14.963], [4.164, 1.349, 13.963], [9.525, 6.834, 13.644], [5.238, 1.285, 16.809], [9.859, 4.211, 18.5], [9.764, 8.935, 11.355], [0.623, 4.284, 16.1], [9.563, 2.153, 17.163], [2.274, 10.396, 13.277], [9.134, 8.782, 15.82], [7.188, 5.535, 16.966], [3.365, 0.134, 18.595]]}, "run_times": ["melt and quench of 2 cells with the learned potential PET-MAD, 64 runs (159 atoms): 1,975 to 6,452 s each on 4 vCPUs (AMD EPYC, Intel Xeon).", "r²SCAN relaxation, 127 runs (159 atoms): 155 to 1,009 s each on 16 vCPUs (AMD EPYC, Intel Xeon).", "HSE06 single point, 4 runs (159 atoms): 439 to 896 s each on 16 vCPUs (AMD EPYC, Intel Xeon).", "r²SCAN relaxation (159 atoms): 468 s on 16 vCPUs (AMD EPYC)."]}